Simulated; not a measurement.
{"formula": "Tl3YU2Se6", "space_group": "C2/m", "property": "band gap", "method": {"name": "HSE06, without phonons or spin–orbit coupling", "program": "dft", "known_error": "We have no test on such magnets, and in our tests on four magnetic dioxides of actinides HSE06 missed the measured gap by 0.3 eV on average."}, "notes": ["Whether the gap is direct is judged in the zone of the magnetic cell, which is twice as large as the crystal's primitive cell and folds its bands.", "Spin–orbit coupling, which is left out, splits a partly filled f shell, and may change this gap markedly.", "The remaining notes are on the crystal's structure and ground state.", "A partly filled 5f shell has several states in r²SCAN, and a calculation can end in one that is up to 0.1 eV per atom above the lowest, with another gap and another ranking of the magnetic orders.", "The ground state's moments on uranium are the spins alone, without the orbital moments that spin–orbit coupling brings. The real moments on uranium, and their order, may be quite different, or they may vanish.", "r²SCAN puts the filled 5f levels of uranium too high and the empty ones too low, so the real gap may be much wider than r²SCAN's.", "r²SCAN+rVV10 can choose the wrong magnetic order, or give one to a crystal that really has none."], "caution": "The crystal's structure or ground state is in some doubt; see the notes after the results.", "values": {"band_gap_eV": 1.45, "gap_type": "direct", "least_direct_gap_eV": 1.45, "band_gap_with_spin_orbit_eV": null}, "structure": {"cell": {"a": 7.299, "b": 12.633, "c": 8.08, "beta": 107.5}, "sites": [["Tl", "2a", 0, 0, 0], ["Tl", "4g", 0, 0.332, 0], ["Y", "2d", 0, 0.5, 0.5], ["U", "4h", 0, 0.1662, 0.5], ["Se", "4i", 0.2434, 0, 0.711], ["Se", "8j", 0.2331, 0.3364, 0.709]], "relaxed_in": "r²SCAN+rVV10", "starting_structure": "a calculated one from the Alexandria database"}, "ground_state": {"method": "r²SCAN+rVV10", "program": "dft", "energy_above_hull_meV_per_atom": 12, "band_gap_eV": 0.69, "band_gap_with_spin_orbit_eV": 0.6, "magnetic_order": "antiferromagnetic"}, "notes_on_the_results": {"notes": ["HSE06 with spin–orbit coupling isn't set up here for magnets. The change that the coupling makes in r²SCAN+rVV10 would leave a gap of 1.36 eV, but what it does to this partly filled shell there needn't hold in HSE06.", "The remaining notes are on the crystal's structure and ground state.", "The ground state's band edges weren't searched for again with spin–orbit coupling, so its gap with that may be too wide."]}, "run_times": {"this_property": ["HSE06 single point with band energies, 2 runs (24 atoms, 12 k-points, bands at 8 k-points, spin-polarised): 25 to 45 min each on 32 vCPUs.", "PBEsol+U single point, 2 runs (24 atoms, 4 k-points, spin-polarised): 32 s to 14 min each on 4 vCPUs (Intel Xeon).", "PBEsol+U search for the lowest filling of the orbitals (24 atoms, 4 k-points, spin-polarised, light settings): 4.5 min on 4 vCPUs (Intel Xeon).", "Together these used 39 vCPU-hours."]}}